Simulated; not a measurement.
{"formula": "Y3Cu3Sb4", "space_group": "I-43d", "property": "electric field gradients and quadrupole couplings", "method": {"name": "r²SCAN", "program": "dft", "known_error": "In our tests on 74 crystals, 83 quadrupole couplings of various elements lay typically 10% from the measured ones, and within 25% four times in five, though small ones can be far off."}, "notes": ["The gradients are for atoms at rest. Vzz is the tensor's principal value of largest size. A coupling is the size of eQVzz/h, for the isotope's tabulated quadrupole moment Q (Stone, IAEA, INDC(NDS)-0833, 2021).", "Spin–orbit coupling is left out, which can move the gradients at and beside Sb. In our tests it moved some heavy elements' by next to nothing, and Bi's in Bi₂Se₃ by over half."], "caution": "The crystal's structure or ground state is in some doubt; see the notes after the results.", "structure": {"cell": {"a": 9.569}, "sites": [["Y", "12a", 0.375, 0, 0.25], ["Cu", "12b", 0.875, 0, 0.25], ["Sb", "16c", 0.0782, 0.0782, 0.0782]], "relaxed_in": "r²SCAN", "starting_structure": "a calculated one from the Materials Project"}, "values": {"sites": {"Y": {"Vzz_1e21_V_per_m2": 3.68, "asymmetry": 0.0}, "Cu": {"Vzz_1e21_V_per_m2": 0.39, "asymmetry": 0.0, "Vzz_axis": "along ⟨100⟩", "isotope": "63Cu", "quadrupole_coupling_size_MHz": 2.05, "highest_NQR_line_MHz": 1.03}, "Sb": {"Vzz_1e21_V_per_m2": -16.6, "asymmetry": 0.0, "isotope": "121Sb", "quadrupole_coupling_size_MHz": 218, "highest_NQR_line_MHz": 65.5}}}, "ground_state": {"method": "r²SCAN", "program": "dft", "energy_above_hull_meV_per_atom": 8, "magnetic_order": "none"}, "notes_on_the_results": {"notes": ["Among the atoms of Cu, Vzz lies along 3 different directions.", "By Löwdin's projections, Cu's d orbitals hold 9.73 electrons, and dxy + dx²−y² − (dxz + dyz)/2 − dz² is +0.01, with z along the axis of Vzz. These counts move charge from anions to cations, so they compare only between sites with like neighbours, and to about 0.03 electron. A positive imbalance makes Vzz more positive, but uneven p orbitals, which aren't counted, often outweigh it.", "The remaining notes are on the crystal's structure and ground state.", "In r²SCAN, a gap as narrow as this crystal's is often half the real one, or less."]}, "run_times": {"this_property": ["r²SCAN single point with electric field gradients (20 atoms, 5×5×5 k-mesh): 24 s on 4 vCPUs (AMD EPYC).", "r²SCAN single point (20 atoms, 5×5×5 k-mesh): 45 s on 4 vCPUs (AMD EPYC).", "Together these used 4.6 vCPU-minutes."]}}